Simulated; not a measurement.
{"formula": "Ti5Si2As2", "space_group": "Cmce", "property": "plasma frequency and Fermi velocity", "method": {"name": "r²SCAN", "program": "The DFT code and BoltzTraP2 26.3.1", "known_error": "In our tests on 28 metals, its plasma frequencies missed the measured ones by 13% in the median and were mostly too high, most of all in the magnets Fe and FeSn, at 1.7 and 2.6 times the measured."}, "notes": ["BoltzTraP2 interpolated the bands from 6552 irreducible k-points. The sums over the Fermi surface are at 300 K, without spin–orbit coupling. The plasma frequency is Drude's, unscreened. All electrons are taken to have one mean free path λ, which isn't calculated. Correlations that make electrons heavier are left out."], "structure": {"cell": {"a": 12.75, "b": 6.699, "c": 6.624}, "sites": [["Ti", "4a", 0, 0, 0], ["Ti", "16g", 0.1337, 0.1641, 0.3344], ["Si", "8f", 0, 0.1287, 0.6273], ["As", "8d", 0.2034, 0, 0]], "relaxed_in": "r²SCAN", "starting_structure": "a calculated one from the Alexandria database"}, "values": {"plasma_frequency_eV": 1.84, "rms_fermi_velocity_1e5_m_per_s": 2.43, "resistivity_times_mean_free_path_1e-16_ohm_m2": 37.9, "lowest_plasma_frequency_eV": 1.53, "highest_plasma_frequency_eV": 2.02, "resistivity_times_mean_free_path_along_best_axis_1e-16_ohm_m2": 33.0, "resistivity_times_mean_free_path_along_worst_axis_1e-16_ohm_m2": 53.0}, "ground_state": {"method": "r²SCAN", "program": "dft", "energy_above_hull_meV_per_atom": 0, "magnetic_order": "none"}, "notes_on_the_results": {"notes": ["The plasma frequency is 2.02 eV along a, 1.93 along b and 1.53 along c, with a root mean square of 1.84. On their own k-mesh, these sums have 0.35 states per eV and atom at the Fermi level.", "The resistivity times λ is 33.0 × 10⁻¹⁶ Ω m² along a, 33.4 along b and 53.0 along c, with a harmonic mean of 37.9."]}, "run_times": {"this_property": ["r²SCAN single point with band energies, 17 runs (18 atoms, 144 k-points): from 15 s (bands at 58 k-points) to 70 s (bands at 1,138 k-points) on 16 vCPUs (AMD EPYC), summing to 13 min.", "BoltzTraP2, band interpolation and Boltzmann transport, 5 runs (18 atoms, 12 bands): from 3 s (58 irreducible k-points) to 28 s (2,276 irreducible k-points) on 4 vCPUs (AMD EPYC), summing to 43 s.", "BoltzTraP2, band interpolation and Boltzmann transport (18 atoms, 12 bands, 6,552 irreducible k-points): 2.8 min on 32 vCPUs (AMD EPYC).", "Together these used 5.0 vCPU-hours."]}}